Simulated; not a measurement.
{"formula": "AlP", "space_group": "F-43m", "property": "a dopant's or impurity's charge states, levels and formation energy", "of": {"defect": "Cr on Al's site"}, "series": ["Guests on Al's site in AlP (F-43m)", "Cr on Al's site in different crystals"], "results": {"r²SCAN": {"method": {"name": "r²SCAN supercell at one k-point, searched from several starting structures in PBEsol, corrected for its size, and set against HSE06's band edges, with the energies of the states that are stable or nearly so from a larger supercell of 128 atoms", "program": "VASP 6.6.1 for the supercells and the alignment of the band edges, and our DFT code for the host's permittivities, gap in HSE06 and competing phases, with our own scripts for the search, the relaxations and the size correction", "known_error": "As it's run here, against 45 measured levels of 3d metals on a site (19 in Si or Ge), this method was 0.21 eV off on average, or 17% of the gap (101% at worst), and mostly too high, where guessing mid-gap is 24% off. Any that it didn't find in the gap (8) count as at its edge. That missed our pass mark, since it often mistook the change from one guest to another. As it's run here, 30 levels of 3d metals were 0.19 eV from measured ones on average, or 22% of their mean depth, and mostly too high. Any that it didn't find in the gap (1) count as at its edge. The tests of the method as it's run here weren't blind: the calculation, and our rules for which values count, were refined after results on those cases had been seen, though nothing was fitted to them. With earlier builds and no larger supercell, a blind test passed our mark on 28 levels of Ti to Cu, nearly all in tetrahedral semiconductors, whose depths were 0.18 eV from measured ones on average (21% of the mean depth), though both in gaps of over 3.5 eV were 0.8 eV too high. Formation energies were checked only for 8 interstitial 3d metals in Si, and were 0.43 eV (16%) from measured ones on average, and mostly too low.", "formation_energies": "They are VASP's, all lowered by 0.01 eV, which is our DFT code's difference from it on single points at a charge of 0, each with its own elements. That is because VASP's PAW files here are lighter."}, "values": {"host_band_gap_in_HSE06_eV": 2.28, "stable_charges": [1, 0, -1], "transition_levels": [{"charges": "+1/0", "above_valence_band_eV": 0.85, "below_conduction_band_eV": 1.43}, {"charges": "0/-1", "above_valence_band_eV": 1.66, "below_conduction_band_eV": 0.62}], "formation_energy_with_fermi_level_at_valence_band_top_eV": {"+1": 0.77, "0": 1.62, "-1": 3.28, "-2": 5.88}, "formation_energy_with_fermi_level_in_mid_gap_eV": 1.62, "growth_for_these_energies": {"favours_the_defect": "most", "chemical_potentials_from_elements_at_0_K_eV": {"Cr": -0.07, "Al": -0.41}, "in_equilibrium_with": ["solid CrP from the Materials Project"]}, "unpaired_electrons": {"+1": 2, "0": 3, "-1": 4}, "capture_of_a_carrier": {"charge_before": 1, "captures": "electron", "zero_phonon_line_eV": 1.43, "relaxation_energy_eV": 0.28, "mean_phonon_energy_meV": 41, "huang_rhys_factor": 6.7, "classical_barrier_to_nonradiative_capture_eV": 1.2, "emission_peak_if_radiative_eV": 1.16, "emission_width_at_300_K_eV": 0.31}}, "bader_charges": {"method": "Bader's partition of r²SCAN's density in our DFT code, on VASP's structures and spins, in units of e. They are usually much smaller than formal charges.", "by_the_cell's_charge": {"+1": {"guest": 1.14, "atom_that_it_replaces": 2.21, "nearest_neighbours": [{"element": "P", "count": 4, "mean_charge": -1.79, "in_the_perfect_crystal": -2.21}]}, "0": {"guest": 1.12, "atom_that_it_replaces": 2.21, "nearest_neighbours": [{"element": "P", "count": 4, "mean_charge": -1.94, "in_the_perfect_crystal": -2.21}]}, "−1": {"guest": 1.01, "atom_that_it_replaces": 2.21, "nearest_neighbours": [{"element": "P", "count": 4, "mean_charge": -2.06, "in_the_perfect_crystal": -2.21}]}}}, "second_code": {"method": "Our DFT code repeated the stable states in r²SCAN as single points on VASP's structures and spins, with its own PAW files and its own energies of the elements. It then searched each for a lower electronic state, with the spin free and the atoms held. The structures, the band edges, any change in a larger supercell and any hydrogen-like estimate are taken from the first calculation, so those aren't checked.", "levels_above_valence_band": {"(+1/0)": {"VASP_eV": 0.85, "dft_eV": 0.86, "difference_as_percent_of_the_gap": 0.5}, "(0/−1)": {"VASP_eV": 1.66, "dft_eV": 1.68, "difference_as_percent_of_the_gap": 0.6}}, "formation_energy_from_the_elements_in_mid_gap": {"VASP_eV": 1.98, "dft_eV": 1.96, "difference_as_percent": -0.8}, "search_by_charge": {"+1": "It found no state more than 0.05 eV lower.", "0": "It found no state more than 0.05 eV lower.", "−1": "It found no state more than 0.05 eV lower."}}}, "HSE06": {"method": {"name": "HSE06 supercell at one k-point, with the atoms relaxed from where r²SCAN left them after a search in PBEsol, and corrected for its size, with r²SCAN's changes of energy in a larger supercell of 128 atoms", "program": "Our DFT code, after the semilocal runs in VASP 6.6.1, with our own scripts for the search, the relaxations and the size correction", "known_error": "As it's run here, against 45 measured levels of 3d metals on a site (19 in Si or Ge), this method was 0.18 eV off on average, or 16% of the gap (101% at worst), where guessing mid-gap is 24% off. Any that it didn't find in the gap (7) count as at its edge. That missed our pass mark, since it often mistook the change from one guest to another. As it's run here, 30 levels of 3d metals were 0.18 eV from measured ones on average, or 21% of their mean depth. Any that it didn't find in the gap (5) count as at its edge. The tests of the method as it's run here weren't blind: the calculation, and our rules for which values count, were refined after results on those cases had been seen, though nothing was fitted to them."}, "values": {"host_band_gap_eV": 2.28, "stable_charges": [1, 0, -1], "transition_levels": [{"charges": "+1/0", "above_valence_band_eV": 0.53, "below_conduction_band_eV": 1.76}, {"charges": "0/-1", "above_valence_band_eV": 1.39, "below_conduction_band_eV": 0.89}], "capture_of_a_carrier": {"charge_before": -1, "captures": "hole", "zero_phonon_line_eV": 1.39, "relaxation_energy_eV": 0.22, "mean_phonon_energy_meV": 43, "huang_rhys_factor": 5.2, "classical_barrier_to_nonradiative_capture_eV": 1.52, "emission_peak_if_radiative_eV": 1.17, "emission_width_at_300_K_eV": 0.28}}}, "DD-RSH-CAM": {"method": {"name": "DD-RSH-CAM supercell at one k-point, with the atoms relaxed from where r²SCAN left them after a search in PBEsol, and corrected for its size, with r²SCAN's changes of energy in a larger supercell of 128 atoms", "program": "Our DFT code, after the semilocal runs in VASP 6.6.1, with our own scripts for the search, the relaxations and the size correction", "known_error": "As it's run here, against 42 measured levels of 3d metals on a site (19 in Si or Ge), this method was 0.23 eV off on average, or 19% of the gap (89% at worst), where guessing mid-gap is 24% off. Any that it didn't find in the gap (7) count as at its edge. That missed our pass mark, since it often mistook the change from one guest to another. It gave no value for 3 more. As it's run here, 27 levels of 3d metals were 0.44 eV from measured ones on average, or 51% of their mean depth. We count that as a miss. Any that it didn't find in the gap (7) count as at its edge. It gave no value for 3 more, which may be the harder ones. The tests of the method as it's run here weren't blind: the calculation, and our rules for which values count, were refined after results on those cases had been seen, though nothing was fitted to them."}, "values": {"host_band_gap_eV": 2.49, "stable_charges": [1, 0, -1], "transition_levels": [{"charges": "+1/0", "above_valence_band_eV": 0.38, "below_conduction_band_eV": 2.1}, {"charges": "0/-1", "above_valence_band_eV": 1.24, "below_conduction_band_eV": 1.25}], "capture_of_a_carrier": {"charge_before": 0, "captures": "electron", "zero_phonon_line_eV": 1.25, "relaxation_energy_eV": 0.26, "mean_phonon_energy_meV": 43, "huang_rhys_factor": 5.9, "classical_barrier_to_nonradiative_capture_eV": 0.96, "emission_peak_if_radiative_eV": 0.99, "emission_width_at_300_K_eV": 0.3}}}}, "agreement": "The functionals r²SCAN, HSE06 and DD-RSH-CAM agree that this defect can turn positive (a donor level) or negative (an acceptor level), and that it is stable at a charge of +1, 0 and −1. A level counts here however deep it is, and needn't dope the crystal. Of the levels that can be compared, (0/−1) differs most: r²SCAN, HSE06 and DD-RSH-CAM put it 73%, 61% and 50% of the way up their gaps, and differ by 23% of the gap. These results aren't independent: the hybrids start from r²SCAN's structures and spins, or from each other's, and try no other charge, and r²SCAN takes HSE06's band edges.", "formation_energy_from_the_elements_in_mid_gap": {"about": "The guest comes from its element at 0 K, and any atom that it replaces returns to its own, so no compound limits their chemical potentials. The Fermi level is in the middle of HSE06's gap, and each method has its own lowest charge there. The elements have r²SCAN's structures and magnetic orders in each method, but for weak moments and moves worth under 0.05 eV, and any change that r²SCAN found in a larger supercell is added in each. Unless it's noted otherwise, the r²SCAN and rev-vdW-DF2 values are VASP's, shifted by our DFT code's difference from it on single points in r²SCAN. The HSE06 value comes from the same code and supercells as its levels, with no dispersion forces. The rev-vdW-DF2 value comes from single points in VASP on r²SCAN's structures and spins, at each charge within 0.5 eV of the lowest in r²SCAN. HSE06's and rev-vdW-DF2's formation energies haven't been checked against measurements. HSE06's value rests on elemental Cr, and a hybrid is poorly suited to a magnetic metal.", "r²SCAN": {"program": "VASP, shifted towards our DFT code", "charge": 0, "energy_eV": 1.96}, "HSE06": {"program": "our DFT code", "charge": 0, "energy_eV": 1.93, "by_charge_with_fermi_level_at_valence_band_top_eV": {"+1": 1.4, "0": 1.93, "−1": 3.32}}, "rev-vdW-DF2": {"program": "VASP, shifted towards our DFT code", "charge": 0, "energy_eV": 2.26}, "agreement": {"on_the_sign": "they agree", "spread_eV": 0.33, "spread_as_percent_of_the_mean_size": 16}}, "explaining_quantities": {"about": "These are for the first supercell, and the charges that came out stable, except those whose energy is only an estimate. Each functional relaxes from the last one's structure, and stops once it's predicted to gain under 8 meV more (16 in r²SCAN, after its first step), so distances may be a few hundredths of an Å off its own minimum, or still the last one's. One k-point can split bonds that should be equal, by as much as 6% for a soft centre in a narrow gap, and so a splitting of that size doesn't show a real distortion. A guest's move off its site may be false too. Orbitals are Kohn–Sham ones at the supercell's one k-point, which misses the band edges, and count from that functional's own valence-band top with no correction for the cell's charge, so they aren't transition levels. The nearest atoms needn't all be bonded.", "host_band_edges_on_r²SCAN's_structure_with_the_mean_potentials_aligned": {"r²SCAN": {"valence_band_top_eV": 0.0, "conduction_band_bottom_eV": 1.93}, "HSE06": {"valence_band_top_eV": -0.3, "conduction_band_bottom_eV": 1.98}}, "host_static_permittivity_in_r²SCAN_principal_values": [9.5, 9.5, 9.5], "r²SCAN": {"moments_and_shares": "within VASP's atomic spheres", "nearest_atoms_of_the_replaced_atom_Å": {"P": [2.37, 2.37, 2.37, 2.37]}, "by_charge": {"+1": {"nearest_atoms_Å": {"P": [2.33, 2.33, 2.34, 2.34]}, "guest_off_its_site_Å": 0.05, "largest_move_of_a_host_atom_Å": 0.07, "the_cell's_moment_μB": 2, "moment_on_the_guest_μB": 2.31, "highest_filled_orbital": {"eV": -0.17, "percent_on_the_guest": 3}, "lowest_empty_orbital": {"eV": 0.82, "percent_on_the_guest": 69}}, "0": {"nearest_atoms_Å": {"P": [2.37, 2.38, 2.38, 2.38]}, "guest_off_its_site_Å": 0.07, "largest_move_of_a_host_atom_Å": 0.08, "the_cell's_moment_μB": 3, "moment_on_the_guest_μB": 2.78, "highest_filled_orbital": {"eV": 0.54, "percent_on_the_guest": 64}, "lowest_empty_orbital": {"eV": 1.26, "percent_on_the_guest": 70}}, "-1": {"nearest_atoms_Å": {"P": [2.39, 2.39, 2.42, 2.42]}, "guest_off_its_site_Å": 0.01, "largest_move_of_a_host_atom_Å": 0.05, "the_cell's_moment_μB": 4, "moment_on_the_guest_μB": 3.17, "highest_filled_orbital": {"eV": 1.27, "percent_on_the_guest": 73}, "lowest_empty_orbital": {"eV": 1.76, "percent_on_the_guest": 72}}}}, "HSE06": {"moments_and_shares": "Hirshfeld's and Voronoi's, in our DFT code", "nearest_atoms_of_the_replaced_atom_Å": {"P": [2.37, 2.37, 2.37, 2.37]}, "by_charge": {"+1": {"nearest_atoms_Å": {"P": [2.34, 2.34, 2.35, 2.35]}, "guest_off_its_site_Å": 0.06, "largest_move_of_a_host_atom_Å": 0.07, "the_cell's_moment_μB": 2, "moment_on_the_guest_μB": 2.75, "highest_filled_orbital": {"eV": -0.21, "percent_on_the_guest": 1}, "lowest_empty_orbital": {"eV": 1.21, "percent_on_the_guest": 43}}, "0": {"nearest_atoms_Å": {"P": [2.38, 2.38, 2.38, 2.39]}, "guest_off_its_site_Å": 0.07, "largest_move_of_a_host_atom_Å": 0.1, "the_cell's_moment_μB": 3, "moment_on_the_guest_μB": 3.13, "highest_filled_orbital": {"eV": 0.12, "percent_on_the_guest": 29}, "lowest_empty_orbital": {"eV": 1.75, "percent_on_the_guest": 47}}, "-1": {"nearest_atoms_Å": {"P": [2.4, 2.4, 2.43, 2.44]}, "guest_off_its_site_Å": 0.01, "largest_move_of_a_host_atom_Å": 0.07, "the_cell's_moment_μB": 4, "moment_on_the_guest_μB": 3.58, "highest_filled_orbital": {"eV": 0.83, "percent_on_the_guest": 38}, "lowest_empty_orbital": {"eV": 2.49, "percent_on_the_guest": 48}}}}, "DD-RSH-CAM": {"moments_and_shares": "Hirshfeld's and Voronoi's, in our DFT code", "nearest_atoms_of_the_replaced_atom_Å": {"P": [2.37, 2.37, 2.37, 2.37]}, "by_charge": {"+1": {"nearest_atoms_Å": {"P": [2.39, 2.4, 2.41, 2.41]}, "guest_off_its_site_Å": 0.08, "largest_move_of_a_host_atom_Å": 0.09, "the_cell's_moment_μB": 2, "moment_on_the_guest_μB": 3.24, "highest_filled_orbital": {"eV": -0.2, "percent_on_the_guest": 1}, "lowest_empty_orbital": {"eV": 1.25, "percent_on_the_guest": 22}}, "0": {"nearest_atoms_Å": {"P": [2.4, 2.41, 2.41, 2.42]}, "guest_off_its_site_Å": 0.09, "largest_move_of_a_host_atom_Å": 0.13, "the_cell's_moment_μB": 3, "moment_on_the_guest_μB": 3.3, "highest_filled_orbital": {"eV": -0.16, "percent_on_the_guest": 1}, "lowest_empty_orbital": {"eV": 2.02, "percent_on_the_guest": 43}}, "-1": {"nearest_atoms_Å": {"P": [2.43, 2.43, 2.47, 2.47]}, "guest_off_its_site_Å": 0.01, "largest_move_of_a_host_atom_Å": 0.11, "the_cell's_moment_μB": 4, "moment_on_the_guest_μB": 3.69, "highest_filled_orbital": {"eV": 0.5, "percent_on_the_guest": 24}, "lowest_empty_orbital": {"eV": 3.07, "percent_on_the_guest": 22}}}}}, "structure": {"host": {"relaxed_in": "r²SCAN", "relaxed_by": "our DFT code", "cell": {"a": 5.478}, "sites": [["Al", "4a", 0, 0, 0], ["P", "4c", 0.25, 0.25, 0.25]], "starting_structure": "a measured one from the Crystallography Open Database"}, "defect_in_r²SCAN": {"supercell_vectors_Å": [[-8.218, 0.0, 8.218], [0.0, 8.218, 8.218], [-8.218, 8.218, 0.0]], "the_16_nearest_atoms_from_the_guest_by_charge_Å": {"+1": [["P", 1.36, -1.31, -1.37], ["P", -1.38, -1.31, 1.36], ["P", 1.33, 1.4, 1.32], ["P", -1.33, 1.39, -1.33], ["Al", 0.02, -2.7, 2.75], ["Al", 2.76, -2.71, 0.03], ["Al", -0.04, -2.7, -2.77], ["Al", -2.77, -2.7, -0.04], ["Al", 2.74, 0.03, 2.74], ["Al", -2.75, 0.03, -2.75], ["Al", -2.76, 0.09, 2.75], ["Al", 2.75, 0.09, -2.76], ["Al", -0.04, 2.8, 2.73], ["Al", 2.74, 2.8, -0.05], ["Al", 0.03, 2.79, -2.74], ["Al", -2.74, 2.79, 0.03]], "0": [["P", 1.42, 1.25, 1.42], ["P", -1.34, -1.42, 1.36], ["P", 1.36, -1.41, -1.34], ["P", -1.42, 1.27, -1.42], ["Al", -2.74, 2.65, -0.01], ["Al", 2.75, 2.64, 0.01], ["Al", 0.02, 2.65, 2.75], ["Al", -0.01, 2.65, -2.75], ["Al", -2.73, -0.05, 2.74], ["Al", 2.74, -0.05, -2.73], ["Al", -2.73, -2.79, -0.01], ["Al", 0.0, -2.79, -2.74], ["Al", -2.77, -0.08, -2.77], ["Al", 2.75, -2.8, 0.01], ["Al", 0.01, -2.8, 2.75], ["Al", 2.78, -0.09, 2.78]], "-1": [["P", -1.36, -1.42, 1.36], ["P", 1.35, -1.42, -1.37], ["P", 1.39, 1.4, 1.4], ["P", -1.39, 1.4, -1.4], ["Al", -2.71, -0.02, 2.71], ["Al", 2.71, -0.02, -2.72], ["Al", 2.72, 0.03, 2.72], ["Al", -2.73, 0.03, -2.73], ["Al", 2.72, 2.74, 0.02], ["Al", -2.72, 2.74, -0.03], ["Al", 0.02, 2.75, 2.72], ["Al", 2.72, -2.75, -0.01], ["Al", -0.03, 2.74, -2.73], ["Al", -0.01, -2.75, 2.73], ["Al", -2.73, -2.75, 0.0], ["Al", 0.0, -2.75, -2.74]]}}}, "notes": {"on all the methods": ["Charges from +3 to −3 were calculated, in a supercell of 54 atoms whose images lie 11.6 Å apart. There, at one mean-value k-point, away from Γ, VASP relaxed 51 defect structures with PBEsol, and then, with r²SCAN, the best at each charge that the defect held. A relaxation stops, often at its first step in the second functional, once it is predicted to gain under 4 meV more in the first or 8 meV in the second (16 after its first step), and that gain is counted. One that runs out of steps may have up to 50 meV left. The size correction (after Kumagai and Oba) uses a static permittivity of 9.5. Of the structures in PBEsol, 16 began from random distortions, at charges of +1, 0, −1 and −2. Where PBEsol left other forms near the best there, the lowest few were relaxed in r²SCAN too. That stage found no clearly lower state that is counted.", "Only the nearest neighbours are listed, so longer bonds may be left out.", "Every value leaves out spin–orbit coupling, which in r²SCAN narrows the host's gap by 0.02 eV (1%).", "The host was relaxed with its symmetry kept. On a coarser k-mesh that both codes took, VASP's gap with the supercell's PAW files differs from our DFT code's in HSE06 by +0.004 eV (+0.2%), and in DD-RSH-CAM by +0.014 eV (+0.6%).", "DD-RSH-CAM's share of exact exchange comes from the electronic permittivity in r²SCAN, and wasn't made self-consistent. Fitted to the screening in the random-phase approximation on r²SCAN's bands, its inverse range is 1.23 Å⁻¹.", "The search can still miss a lower structure. In 91 settled defects of a random sample, twelve further random starting structures at each charge that they held lowered the least energy at some Fermi level by over 0.1 eV in 11, in r²SCAN's first supercell. The median of those falls was 0.4 eV (17% of the gap), and the largest 1.9 eV. Counting unstable charges too, 27 of 424 states fell by over 0.1 eV. This record's values include no such further random structures.", "To scale any error here, 0.1 eV is 4.4% of this crystal's gap in HSE06. The tests and other runs of ours that the methods' notes cite mostly used earlier builds of the programs."], "on r²SCAN": ["Aligned by the mean electrostatic potential, HSE06's valence-band top lies 0.30 eV below r²SCAN's, and its conduction-band bottom 0.05 eV above r²SCAN's, whose gap is 1.93 eV with the supercell's settings. Unless it is said below, a deep level stays put while those edges move, so its depth changes by that edge's shift.", "With r²SCAN, VASP also relaxed the states that are stable or nearly so in a larger supercell, of 128 atoms whose images lie 15.5 Å apart, and corrected them likewise. That changed their energies by +0.01 eV at +1, +0.08 eV at 0 and +0.05 eV at −1. The results include those changes, while the structures and the relaxation that follows a capture are the first cell's. Any other charge takes the change of the nearest one that was repeated. Counting from the valence-band top, the first cell alone gave (+1/0) at 0.78 eV; (0/−1) at 1.69 eV.", "At a charge of +1, with two unpaired electrons and 83% of the atoms' spin on one Cr, it has 4 P at 2.34 Å, where Al had 4 P at 2.37 Å. At a charge of 0, with three unpaired electrons and 88% of the atoms' spin on one Cr, it has 4 P at 2.37 Å, where Al had 4 P at 2.37 Å. At a charge of −1, with four unpaired electrons and 91% of the atoms' spin on one Cr, it has 4 P at 2.39 to 2.42 Å, where Al had 4 P at 2.37 Å.", "At a charge of +1 the defect can capture an electron from the conduction-band bottom, which frees 1.43 eV. The atoms then move, by 1.8 amu^½ Å in mass-weighted distance, and give 0.28 eV to phonons, so the emission peaks at 1.16 eV. Of that relaxation, 0.05 eV is the correction for the cell's size, mostly for the ions' polarisation beyond it. The motion and its forces are only those within the cell. By the forces that set off that motion, the phonons' mean energy is 41 meV, and so the Huang–Rhys factor is 6.7. That makes the band 0.25 eV wide at half its height in the cold, and 0.31 eV at 300 K. The two states' parabolas cross 1.2 eV up, which is the classical barrier to capture without light. Any error in HSE06's gap passes into these energies. Stiff modes rule the phonons' mean energy, so the Huang–Rhys factor is a lower bound. This isn't the light of a transition within Cr's own d or f shells, which wasn't calculated. In our tests of an earlier version of this method in GaN, emission peaks were 0.15 to 0.9 eV too low, or 4 to 26% of its gap.", "Where Cr has a partly filled d or f shell, its levels are less sure, since r²SCAN misplaces such a shell.", "No formation energy is given at a charge of +3, where the spin that lay lowest in PBEsol had some of its charge in a band, so that the one that was kept may be an excited state.", "The chemical potentials rest on energies at 0 K in r²SCAN, by our DFT code, of the elements, the host and any competing phases, each relaxed within its symmetry and searched for lower magnetic states in small cells. Those phases were picked from lists of known and predicted crystals by earlier calculations and learned potentials' estimates, so one may have been missed. Unmeasured cells that seem to be only the host with a little of the guest weren't counted.", "The formation energy depends only on the difference between the two chemical potentials, and other pairs may give the same."], "on HSE06": ["Our DFT code then relaxed the perfect cell and six of the defect's structures in HSE06, on the same lattice. The perfect cell's atoms hardly moved. The valence-band top is the perfect cell's highest level, moved by HSE06's step from its k-point to the true top, and the gap of 2.3 eV is HSE06's by our DFT code.", "At each structure's end our DFT code searched for a lower electronic state, with the net spin free. The atoms were held in that search, so it can miss a state that is lower only once they have moved. At a charge of +3 it found a state 0.42 eV lower, with a net moment of 2.0 μB, which isn't counted, since a carrier is in a band or a wide orbital there, which gains too much by exchange with itself in so small a cell.", "With r²SCAN, VASP also relaxed the states that are stable or nearly so in a larger supercell, of 128 atoms whose images lie 15.5 Å apart, and corrected them likewise. That changed their energies by +0.01 eV at +1, +0.08 eV at 0 and +0.05 eV at −1. HSE06 wasn't run in that cell, and its energies at those charges are given the same changes. Any other charge takes the change of the nearest one that was repeated.", "As the Fermi level rises through the gap, the defect's charge goes from +1 to 0, then −1. (+1/0) lies 0.53 eV above the valence-band top and 1.76 eV below the conduction-band bottom. (0/−1) lies 1.39 eV above the valence-band top and 0.89 eV below the conduction-band bottom.", "Counting from the valence-band top, the study from r²SCAN's energies, in the same gap, has (+1/0) at 0.85 eV; (0/−1) at 1.66 eV.", "At a charge of +1, with two unpaired electrons and 79% of the atoms' spin on one Cr, it has 4 P at 2.35 Å, where Al had 4 P at 2.37 Å. At a charge of 0, with three unpaired electrons and 91% of the atoms' spin on one Cr, it has 4 P at 2.38 Å, where Al had 4 P at 2.37 Å. At a charge of −1, with four unpaired electrons and 89% of the atoms' spin on one Cr, it has 4 P at 2.40 to 2.44 Å, where Al had 4 P at 2.37 Å.", "The defect's own relaxation in HSE06 gained 0.03 eV at +3, 0.01 eV at +1, 0.00 eV at 0, 0.01 eV at −1 and 0.00 eV at −2.", "At a charge of −1 the defect can capture a hole from the valence-band top, which frees 1.39 eV. The atoms then move, by 1.6 amu^½ Å in mass-weighted distance, and give 0.22 eV to phonons, so the emission peaks at 1.17 eV. Of that relaxation, 0.06 eV is the correction for the cell's size, mostly for the ions' polarisation beyond it. The motion and its forces are only those within the cell. By the forces that set off that motion, the phonons' mean energy is 43 meV, and so the Huang–Rhys factor is 5.2. That makes the band 0.23 eV wide at half its height in the cold, and 0.28 eV at 300 K. The two states' parabolas cross 1.5 eV up, which is the classical barrier to capture without light. Any error in HSE06's gap passes into these energies. Stiff modes rule the phonons' mean energy, so the Huang–Rhys factor is a lower bound. This isn't the light of a transition within Cr's own d or f shells, which wasn't calculated. This hybrid's light, as it's calculated here, wasn't checked against measurement.", "Where Cr has a partly filled d or f shell, its levels are less sure, since its starting structures and spins come from semilocal functionals, and a hybrid too can misplace such a shell."], "on DD-RSH-CAM": ["Our DFT code then relaxed the perfect cell and six of the defect's structures in DD-RSH-CAM, on the same lattice. The perfect cell's atoms hardly moved. The valence-band top is the perfect cell's highest level, moved by DD-RSH-CAM's step from its k-point to the true top, and the gap of 2.5 eV is DD-RSH-CAM's by our DFT code. DD-RSH-CAM's share of exact exchange falls from 100% at short range to 14% at long range, which is the inverse of the crystal's electronic permittivity, and is half way between at 0.4 Å.", "At each structure's end our DFT code searched for a lower electronic state, with the net spin free. The atoms were held in that search, so it can miss a state that is lower only once they have moved. At a charge of +3 it found a state 1.65 eV lower, with a net moment of 2.0 μB, which isn't counted, since a carrier is in a band or a wide orbital there, which gains too much by exchange with itself in so small a cell.", "With r²SCAN, VASP also relaxed the states that are stable or nearly so in a larger supercell, of 128 atoms whose images lie 15.5 Å apart, and corrected them likewise. That changed their energies by +0.01 eV at +1, +0.08 eV at 0 and +0.05 eV at −1. DD-RSH-CAM wasn't run in that cell, and its energies at those charges are given the same changes. Any other charge takes the change of the nearest one that was repeated.", "As the Fermi level rises through the gap, the defect's charge goes from +1 to 0, then −1. (+1/0) lies 0.38 eV above the valence-band top and 2.10 eV below the conduction-band bottom. (0/−1) lies 1.24 eV above the valence-band top and 1.25 eV below the conduction-band bottom.", "Counting from the valence-band top, the study from r²SCAN's energies, in HSE06's gap of 2.3 eV, has (+1/0) at 0.85 eV; (0/−1) at 1.66 eV. That puts (+1/0) 1.43 eV and (0/−1) 0.62 eV below HSE06's conduction-band bottom.", "At a charge of +1, with two unpaired electrons and 72% of the atoms' spin on one Cr, it has 4 P at 2.40 Å, where Al had 4 P at 2.37 Å. At a charge of 0, with three unpaired electrons and 89% of the atoms' spin on one Cr, it has 4 P at 2.41 Å, where Al had 4 P at 2.37 Å. At a charge of −1, with four unpaired electrons and 92% of the atoms' spin on one Cr, it has 4 P at 2.43 to 2.47 Å, where Al had 4 P at 2.37 Å.", "The defect's own relaxation in DD-RSH-CAM gained 0.04 eV at +3, 0.08 eV at +1, 0.03 eV at 0, 0.04 eV at −1 and 0.02 eV at −2.", "At a charge of 0 the defect can capture an electron from the conduction-band bottom, which frees 1.25 eV. The atoms then move, by 1.7 amu^½ Å in mass-weighted distance, and give 0.26 eV to phonons, so the emission peaks at 0.99 eV. Of that relaxation, 0.06 eV is the correction for the cell's size, mostly for the ions' polarisation beyond it. The motion and its forces are only those within the cell. By the forces that set off that motion, the phonons' mean energy is 43 meV, and so the Huang–Rhys factor is 5.9. That makes the band 0.25 eV wide at half its height in the cold, and 0.30 eV at 300 K. The two states' parabolas cross 0.96 eV up, which is the classical barrier to capture without light. Any error in DD-RSH-CAM's gap passes into these energies. Stiff modes rule the phonons' mean energy, so the Huang–Rhys factor is a lower bound. This isn't the light of a transition within Cr's own d or f shells, which wasn't calculated. This hybrid's light, as it's calculated here, wasn't checked against measurement.", "Where Cr has a partly filled d or f shell, its levels are less sure, since its starting structures and spins come from semilocal functionals, and a hybrid too can misplace such a shell."]}, "run_times": ["HSE06 single point, with a search for lower states, in our DFT code, 2 runs (54 atoms): 108 to 305 s each on 8 vCPUs (AMD EPYC).", "HSE06 relaxation, with a search for lower states, in our DFT code, 8 runs (54 atoms): 38 to 714 s each on 8 vCPUs (AMD EPYC, Intel Xeon).", "HSE06 band edges of the host in our DFT code (2 atoms): 19 s on 16 vCPUs (Intel Xeon).", "DD-RSH-CAM single point, with a search for lower states, in our DFT code, 2 runs (54 atoms): 143 to 1,101 s each on 8 vCPUs (AMD EPYC, Intel Xeon).", "DD-RSH-CAM relaxation, with a search for lower states, in our DFT code, 7 runs (54 atoms): 225 to 1,162 s each on 8 vCPUs (AMD EPYC, Intel Xeon).", "DD-RSH-CAM band edges of the host in our DFT code (2 atoms): 33 s on 16 vCPUs (Intel Xeon).", "HSE06 single point of a reference in our DFT code, 2 runs (1 to 2 atoms): 7 to 29 s each on 8 vCPUs (AMD EPYC).", "r²SCAN single point, with a search for lower states, in our DFT code, 4 runs (54 atoms): 49 to 166 s each on 8 vCPUs (Intel Xeon).", "r²SCAN single point of a reference in our DFT code, 2 runs (1 to 2 atoms): 4 to 8 s each on 8 vCPUs (AMD EPYC)."]}